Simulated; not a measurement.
{"series": "Responses to fields and strains: ZrO2 with 1 Mg on cation sites, 1 anion vacancy and n uncompensated anion vacancies, in a cell of 32 formula units, stress-free", "what_changes": "the number n", "about": "These values are gathered from the members' own records, and the series may have further members that aren't given here. A pair of members is compared in the methods that have both. The methods disagree on it if two put it in opposite orders, each by more than any stated margin, and it's otherwise too close to tell if one is within that margin. Signs are counted likewise. A percentage is null where the mean size is within the margin. Agreement between methods doesn't show that they're right.", "quantities": [{"quantity": "the polar phase's mean static permittivity", "methods_and_checks": ["DFT, for one domain at 0 K, from structures that the learned potential PET-MAD proposed. Each functional has its own relaxations. Against measurements, the static permittivity of stress-free cells in r²SCAN+rVV10 had errors of −31 to +145% (8 values) in HfO2 and its alloys and −11 to +27% (6 values) in ZrO2 and its alloys."], "members": [{"member": "n = 0 (Zr31MgO63)", "r²SCAN+rVV10": 24.9, "r²SCAN": 25.7, "PBEsol": 26.2, "LDA": 24.6, "HSE06": 24.7}, {"member": "n = 1 (Zr31MgO62)", "r²SCAN+rVV10": 25.3, "r²SCAN": 26.0, "PBEsol": 26.6, "LDA": 25.1, "HSE06": 25.0}, {"member": "n = 2 (Zr31MgO61)", "r²SCAN+rVV10": 26.6, "r²SCAN": 27.4, "PBEsol": 28.1, "LDA": 26.7, "HSE06": 26.3}], "agreement": {"margin": 0.3, "all methods": {"on_each_member's_sign": {"agree": 3, "disagree": 0}, "on_each_pair's_order": {"agree": 2, "disagree": 0, "too_close_to_tell": 1}}, "r²SCAN against r²SCAN+rVV10": {"on_each_member's_sign": {"agree": 3, "disagree": 0}, "on_each_pair's_order": {"agree": 2, "disagree": 0, "too_close_to_tell": 1}, "mean_difference": 0.767, "mean_absolute_difference_as_percent_of_the_mean_size": 3.0, "mean_absolute_difference_in_changes_between_members_as_percent_of_their_mean_size": 5.9}, "PBEsol against r²SCAN+rVV10": {"on_each_member's_sign": {"agree": 3, "disagree": 0}, "on_each_pair's_order": {"agree": 3, "disagree": 0}, "mean_difference": 1.37, "mean_absolute_difference_as_percent_of_the_mean_size": 5.3, "mean_absolute_difference_in_changes_between_members_as_percent_of_their_mean_size": 11.8}, "LDA against r²SCAN+rVV10": {"on_each_member's_sign": {"agree": 3, "disagree": 0}, "on_each_pair's_order": {"agree": 3, "disagree": 0}, "mean_difference": -0.133, "mean_absolute_difference_as_percent_of_the_mean_size": 0.8, "mean_absolute_difference_in_changes_between_members_as_percent_of_their_mean_size": 23.5}, "HSE06 against r²SCAN+rVV10": {"on_each_member's_sign": {"agree": 3, "disagree": 0}, "on_each_pair's_order": {"agree": 2, "disagree": 0, "too_close_to_tell": 1}, "mean_difference": -0.267, "mean_absolute_difference_as_percent_of_the_mean_size": 1.0, "mean_absolute_difference_in_changes_between_members_as_percent_of_their_mean_size": 5.9}}}, {"quantity": "the polar phase's e33, in C/m²", "methods_and_checks": ["DFT, for one domain at 0 K, from structures that the learned potential PET-MAD proposed. Each functional has its own relaxations. Signs are for an axis along the polarisation, as counted from the fluorite structure. This quantity wasn't checked against measurements in HfO2 or ZrO2."], "members": [{"member": "n = 0 (Zr31MgO63)", "r²SCAN+rVV10": -1.47, "r²SCAN": -1.31, "PBEsol": -1.38, "LDA": -1.6, "HSE06": -1.24}, {"member": "n = 1 (Zr31MgO62)", "r²SCAN+rVV10": -1.65, "r²SCAN": -1.46, "PBEsol": -1.56, "LDA": -1.83, "HSE06": -1.36}, {"member": "n = 2 (Zr31MgO61)", "r²SCAN+rVV10": -1.53, "r²SCAN": -1.26, "PBEsol": -1.43, "LDA": -1.81, "HSE06": -1.08}], "agreement": {"margin": 0.015, "all methods": {"on_each_member's_sign": {"agree": 3, "disagree": 0}, "on_each_pair's_order": {"agree": 2, "disagree": 1}}, "r²SCAN against r²SCAN+rVV10": {"on_each_member's_sign": {"agree": 3, "disagree": 0}, "on_each_pair's_order": {"agree": 2, "disagree": 1}, "mean_difference": 0.207, "mean_absolute_difference_as_percent_of_the_mean_size": 13.3, "mean_absolute_difference_in_changes_between_members_as_percent_of_their_mean_size": 61.1}, "PBEsol against r²SCAN+rVV10": {"on_each_member's_sign": {"agree": 3, "disagree": 0}, "on_each_pair's_order": {"agree": 3, "disagree": 0}, "mean_difference": 0.0933, "mean_absolute_difference_as_percent_of_the_mean_size": 6.0, "mean_absolute_difference_in_changes_between_members_as_percent_of_their_mean_size": 5.6}, "LDA against r²SCAN+rVV10": {"on_each_member's_sign": {"agree": 3, "disagree": 0}, "on_each_pair's_order": {"agree": 3, "disagree": 0}, "mean_difference": -0.197, "mean_absolute_difference_as_percent_of_the_mean_size": 12.7, "mean_absolute_difference_in_changes_between_members_as_percent_of_their_mean_size": 83.3}, "HSE06 against r²SCAN+rVV10": {"on_each_member's_sign": {"agree": 3, "disagree": 0}, "on_each_pair's_order": {"agree": 2, "disagree": 1}, "mean_difference": 0.323, "mean_absolute_difference_as_percent_of_the_mean_size": 20.9, "mean_absolute_difference_in_changes_between_members_as_percent_of_their_mean_size": 122.2}}}, {"quantity": "the polar phase's d33 with its plane clamped, in pm/V", "methods_and_checks": ["DFT, for one domain at 0 K, from structures that the learned potential PET-MAD proposed. Each functional has its own relaxations. Signs are for an axis along the polarisation, as counted from the fluorite structure. This quantity wasn't checked against measurements in HfO2 or ZrO2."], "members": [{"member": "n = 0 (Zr31MgO63)", "r²SCAN+rVV10": -3.95, "r²SCAN": -3.51, "PBEsol": -3.83, "LDA": -4.3, "HSE06": -3.21}, {"member": "n = 1 (Zr31MgO62)", "r²SCAN+rVV10": -4.54, "r²SCAN": -3.98, "PBEsol": -4.44, "LDA": -5.06, "HSE06": -3.56}, {"member": "n = 2 (Zr31MgO61)", "r²SCAN+rVV10": -4.26, "r²SCAN": -3.45, "PBEsol": -4.14, "LDA": -5.04, "HSE06": -2.83}], "agreement": {"margin": 0.05, "all methods": {"on_each_member's_sign": {"agree": 3, "disagree": 0}, "on_each_pair's_order": {"agree": 1, "disagree": 1, "too_close_to_tell": 1}}, "r²SCAN against r²SCAN+rVV10": {"on_each_member's_sign": {"agree": 3, "disagree": 0}, "on_each_pair's_order": {"agree": 2, "disagree": 1}, "mean_difference": 0.603, "mean_absolute_difference_as_percent_of_the_mean_size": 14.2, "mean_absolute_difference_in_changes_between_members_as_percent_of_their_mean_size": 62.7}, "PBEsol against r²SCAN+rVV10": {"on_each_member's_sign": {"agree": 3, "disagree": 0}, "on_each_pair's_order": {"agree": 3, "disagree": 0}, "mean_difference": 0.113, "mean_absolute_difference_as_percent_of_the_mean_size": 2.7, "mean_absolute_difference_in_changes_between_members_as_percent_of_their_mean_size": 3.4}, "LDA against r²SCAN+rVV10": {"on_each_member's_sign": {"agree": 3, "disagree": 0}, "on_each_pair's_order": {"agree": 2, "disagree": 0, "too_close_to_tell": 1}, "mean_difference": -0.55, "mean_absolute_difference_as_percent_of_the_mean_size": 12.9, "mean_absolute_difference_in_changes_between_members_as_percent_of_their_mean_size": 72.9}, "HSE06 against r²SCAN+rVV10": {"on_each_member's_sign": {"agree": 3, "disagree": 0}, "on_each_pair's_order": {"agree": 2, "disagree": 1}, "mean_difference": 1.05, "mean_absolute_difference_as_percent_of_the_mean_size": 24.7, "mean_absolute_difference_in_changes_between_members_as_percent_of_their_mean_size": 116.9}}}, {"quantity": "the tetragonal phase's mean static permittivity", "methods_and_checks": ["DFT, for one domain at 0 K, from structures that the learned potential PET-MAD proposed. Each functional has its own relaxations. Against measurements, the static permittivity of stress-free cells in r²SCAN+rVV10 had errors of −31 to +145% (8 values) in HfO2 and its alloys and −11 to +27% (6 values) in ZrO2 and its alloys."], "members": [{"member": "n = 0 (Zr31MgO63)", "r²SCAN+rVV10": 47.2, "r²SCAN": 56.6, "PBEsol": 50.7, "LDA": 39.0, "HSE06": 52.9}, {"member": "n = 1 (Zr31MgO62)", "r²SCAN+rVV10": 44.6, "r²SCAN": 50.6, "PBEsol": 48.0, "LDA": 39.1, "HSE06": 47.6}, {"member": "n = 2 (Zr31MgO61)", "r²SCAN+rVV10": 47.3, "r²SCAN": 55.0, "PBEsol": 51.8, "LDA": 41.0, "HSE06": 42.9}], "agreement": {"margin": 0.4, "all methods": {"on_each_member's_sign": {"agree": 3, "disagree": 0}, "on_each_pair's_order": {"agree": 0, "disagree": 2, "too_close_to_tell": 1}}, "r²SCAN against r²SCAN+rVV10": {"on_each_member's_sign": {"agree": 3, "disagree": 0}, "on_each_pair's_order": {"agree": 2, "disagree": 0, "too_close_to_tell": 1}, "mean_difference": 7.7, "mean_absolute_difference_as_percent_of_the_mean_size": 16.6, "mean_absolute_difference_in_changes_between_members_as_percent_of_their_mean_size": 125.9}, "PBEsol against r²SCAN+rVV10": {"on_each_member's_sign": {"agree": 3, "disagree": 0}, "on_each_pair's_order": {"agree": 2, "disagree": 0, "too_close_to_tell": 1}, "mean_difference": 3.8, "mean_absolute_difference_as_percent_of_the_mean_size": 8.2, "mean_absolute_difference_in_changes_between_members_as_percent_of_their_mean_size": 40.7}, "LDA against r²SCAN+rVV10": {"on_each_member's_sign": {"agree": 3, "disagree": 0}, "on_each_pair's_order": {"agree": 1, "disagree": 0, "too_close_to_tell": 2}, "mean_difference": -6.67, "mean_absolute_difference_as_percent_of_the_mean_size": 14.4, "mean_absolute_difference_in_changes_between_members_as_percent_of_their_mean_size": 100.0}, "HSE06 against r²SCAN+rVV10": {"on_each_member's_sign": {"agree": 3, "disagree": 0}, "on_each_pair's_order": {"agree": 1, "disagree": 1, "too_close_to_tell": 1}, "mean_difference": 1.43, "mean_absolute_difference_as_percent_of_the_mean_size": 9.4, "mean_absolute_difference_in_changes_between_members_as_percent_of_their_mean_size": 374.1}}}, {"quantity": "the monoclinic phase's mean static permittivity", "methods_and_checks": ["DFT, for one domain at 0 K, from structures that the learned potential PET-MAD proposed. Each functional has its own relaxations. Against measurements, the static permittivity of stress-free cells in r²SCAN+rVV10 had errors of −31 to +145% (8 values) in HfO2 and its alloys and −11 to +27% (6 values) in ZrO2 and its alloys."], "members": [{"member": "n = 0 (Zr31MgO63)", "r²SCAN+rVV10": 19.2, "r²SCAN": 19.6, "PBEsol": 20.1, "LDA": 19.0, "HSE06": 18.9}, {"member": "n = 1 (Zr31MgO62)", "r²SCAN+rVV10": 19.3, "r²SCAN": 19.6, "PBEsol": 20.2, "LDA": 19.1, "HSE06": 18.9}, {"member": "n = 2 (Zr31MgO61)", "r²SCAN+rVV10": 19.6, "r²SCAN": 19.9, "PBEsol": 20.8, "LDA": 19.8, "HSE06": 19.0}], "agreement": {"margin": 0.2, "all methods": {"on_each_member's_sign": {"agree": 3, "disagree": 0}, "on_each_pair's_order": {"agree": 0, "disagree": 0, "too_close_to_tell": 3}}, "r²SCAN against r²SCAN+rVV10": {"on_each_member's_sign": {"agree": 3, "disagree": 0}, "on_each_pair's_order": {"agree": 2, "disagree": 0, "too_close_to_tell": 1}, "mean_difference": 0.333, "mean_absolute_difference_as_percent_of_the_mean_size": 1.7, "mean_absolute_difference_in_changes_between_members_as_percent_of_their_mean_size": 25.0}, "PBEsol against r²SCAN+rVV10": {"on_each_member's_sign": {"agree": 3, "disagree": 0}, "on_each_pair's_order": {"agree": 2, "disagree": 0, "too_close_to_tell": 1}, "mean_difference": 1.0, "mean_absolute_difference_as_percent_of_the_mean_size": 5.2, "mean_absolute_difference_in_changes_between_members_as_percent_of_their_mean_size": 75.0}, "LDA against r²SCAN+rVV10": {"on_each_member's_sign": {"agree": 3, "disagree": 0}, "on_each_pair's_order": {"agree": 2, "disagree": 0, "too_close_to_tell": 1}, "mean_difference": -0.0667, "mean_absolute_difference_as_percent_of_the_mean_size": 1.0, "mean_absolute_difference_in_changes_between_members_as_percent_of_their_mean_size": 100.0}, "HSE06 against r²SCAN+rVV10": {"on_each_member's_sign": {"agree": 3, "disagree": 0}, "on_each_pair's_order": {"agree": 0, "disagree": 0, "too_close_to_tell": 3}, "mean_difference": -0.433, "mean_absolute_difference_as_percent_of_the_mean_size": 2.2, "mean_absolute_difference_in_changes_between_members_as_percent_of_their_mean_size": 75.0}}}]}